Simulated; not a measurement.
{"formula": "Sr2FeRuO6", "space_group": "C2/m", "property": "magnetic ground state among collinear orders", "method": {"name": "r²SCAN+U (U = 2.5 eV on Fe)", "program": "dft", "known_error": "On oxides and halides with a U in our tests, it told rightly whether a magnet has a net moment or is an antiferromagnet in 158 of 184, missed measured ordered moments by 0.3 μB on average, and gave an order to 10 of 11 that really have none. Its competing phases and elements may have used one too. Put on one zero, their energies agreed within 0.13 meV per atom in nine of ten, but about one magnetic run in fifty ended in another state."}, "notes": ["The moments are spins alone, and a site's is that within a sphere whose radius is about 0.4 of its atom's shortest bond. That holds only a third to three quarters of a 4d or 5d ion's spin.", "A label such as O1 counts that element's sites, in the structure's order."], "caution": "Some of these results are doubtful; see the notes after them.", "values": {"magnetic_order": "antiferromagnetic", "kind_of_order_is_decided_in_this_method": true, "net_moment_μB_per_formula_unit": 0.0, "site_moments_μB": {"Fe": [3.92, -3.92], "Ru": [1.52, -1.52], "O1": [0.19, -0.19, 0.03, -0.03], "O2": [0.19, -0.19, 0.03, -0.03]}, "list_of_orders": [{"order": "the ground state's order (spins opposed in half of the Fe–Ru pairs at 3.92 Å, half at 3.94 Å, 3/5 of the Fe–Fe pairs at 5.55 Å and none at 5.59 Å)", "energy_meV_per_magnetic_atom": -62}, {"order": "spins opposed in half of the Fe–Ru pairs at 3.92 Å, half at 3.94 Å, 2/5 of the Fe–Fe pairs at 5.55 Å and all at 5.59 Å", "energy_meV_per_magnetic_atom": -61}, {"order": "spins opposed in all of the Fe–Ru pairs at 3.92 Å, half at 3.94 Å, 2/5 of the Fe–Fe pairs at 5.55 Å and all at 5.59 Å", "energy_meV_per_magnetic_atom": -57}, {"order": "Fe opposed to Ru (spins opposed in all of the Fe–Ru pairs at 3.92 Å, all at 3.94 Å, none of the Fe–Fe pairs at 5.55 Å and none at 5.59 Å)", "energy_meV_per_magnetic_atom": -27}, {"order": "parallel spins", "energy_meV_per_magnetic_atom": 0}]}, "structure": {"cell": {"a": 9.604, "b": 5.537, "c": 5.577, "beta": 125.46}, "sites": [["Sr", "4i", 0.2498, 0, 0.7485], ["Fe", "2a", 0, 0, 0], ["Ru", "2d", 0, 0.5, 0.5], ["O", "4i", 0.2532, 0, 0.2094], ["O", "8j", 0.0226, 0.2526, 0.2765]], "relaxed_in": "r²SCAN+U (U = 2.5 eV on Fe)", "starting_structure": "a calculated one from the Alexandria database"}, "ground_state": {"method": "r²SCAN+U", "program": "dft", "energy_above_hull_meV_per_atom": 0}, "notes_on_the_results": {"notes": ["By their coarse meshes of k-points, the list's energies can be several meV off.", "Spins are opposed in half of the Fe–Ru pairs at 3.91 Å and in half at 3.93 Å. The spins form (110) layers 2.3 Å apart, two up and two down. The pairs that O bridges at over 140° are Fe–O–Ru at 3.91 Å (166°) and 3.93 Å (170°), half opposed.", "This is the lowest state found from 11 collinear starts. The list's distances and energies, per Fe or Ru atom, are from rougher runs with fewer k-points, on the structure relaxed from parallel spins. With the two compared states relaxed and with the full k-points, this state lies 68 meV per Fe or Ru atom below parallel spins. The list leaves out further states, from −51 up.", "In its magnetic order, a distortion strains the crystal by up to 0.2% and shifts atoms by up to 0.06 Å, which is averaged out in the structure that is given. Before that averaging, Fe has 6 O (3 at 1.98, 2 at 2.01 and 1 at 2.02 Å).", "The crystal has moments on Ru, which has no U, and in our tests on such compounds the gap in r²SCAN+U was typically a third of HSE06's.", "The ground state leaves out spin–orbit coupling, which is strong on Ru, and can change or remove the moments, and with them the order and any gap."]}}